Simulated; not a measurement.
{"formula": "Ba5Ag2Zn", "space_group": "I4/mcm", "property": "magnetic moments under pressure", "method": {"name": "r²SCAN, from cells of slightly less and more volume with the shape and atoms relaxed, at 0 K", "program": "dft", "known_error": "In our tests of r²SCAN on three strongly magnetic metals, the net moment's fall with pressure was within 12% of the measured one in two of them, but three times too small in YFe₂, and in 29 crystals whose d ln m/d ln V was 1 or more, another meta-GGA found no magnetic order in half, and typically differed by a factor of two in the rest."}, "notes": ["The remaining notes are on the crystal's structure and ground state.", "r²SCAN can give a metal moments that are too large, or that the real one lacks, and can choose the wrong order."], "structure": {"cell": {"a": 8.91, "c": 16.747}, "sites": [["Ba", "4c", 0, 0, 0], ["Ba", "16l", 0.1725, 0.6725, 0.1433], ["Ag", "8h", 0.3858, 0.8858, 0], ["Zn", "4a", 0, 0, 0.25]], "relaxed_in": "r²SCAN", "starting_structure": "a calculated one from the Alexandria database"}, "values": {"log_moment_slope_with_log_volume": 0.03, "hydrostatic_bulk_modulus_GPa": 17.1}, "ground_state": {"method": "r²SCAN", "program": "dft", "energy_above_hull_meV_per_atom": 28, "magnetic_order": "ferromagnetic"}, "notes_on_the_results": {"notes": ["With 2% less and more volume (steps of 0.02 in ln V), and the shape and atoms relaxed, in the same magnetic order, the pressure changes by +0.35 and −0.33 GPa, which is a bulk modulus of 17.1 GPa. Each 1% of volume changes a by 0.31% and c by 0.39%.", "The integral of the spin density's size, which is 0.18 μB per atom, changes by −0.13% when squeezed and by +0.01% when stretched, so d ln m/d ln V is 0.03. The net moment changes by −0.001 and +0.001 μB per formula unit."]}, "run_times": {"this_property": ["r²SCAN relaxation in a fixed cell, 5 runs (16 atoms, 147 k-points, spin-polarised): from 41 s (1 step) to 2.4 min (3 steps) on 16 vCPUs, summing to 5.9 min."]}}